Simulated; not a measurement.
{"formula": "Ni3CoSe4", "space_group": "P-43m", "property": "magnetic ground state among collinear orders", "method": {"name": "r²SCAN", "program": "dft", "known_error": "On metals of V to Ni other than oxides and halides in our tests, it told rightly whether a magnet has a net moment or is an antiferromagnet in 82 of 96, made strong magnets' net moments 14% too large on average, and gave moments to 13 of 22 that have no magnetic order. Its competing phases and elements may have used any of our builds. Put on one zero, their energies agreed within 0.13 meV per atom in nine of ten, but about one magnetic run in fifty ended in another state."}, "notes": ["The moments are spins alone, and a site's is that within a sphere whose radius is about 0.4 of its atom's shortest bond.", "The polarisation is averaged over about 0.1 eV.", "Moments that are too large can reverse the polarisation's sign, as they do in iron.", "In our tests r²SCAN made most magnetic metals' net moments too large, a few by over half. A weak moment can be several times too large, and even a large one may not be real.", "Without a U, r²SCAN can turn an insulating sulfide or selenide with moments into a metal, as r²SCAN did GaV₄S₈ in our tests, though most such metals had no gap in HSE06 either."], "caution": "Some of these results are doubtful; see the notes after them.", "structure": {"cell": {"a": 5.302}, "sites": [["Ni", "3c", 0, 0.5, 0.5], ["Co", "1b", 0.5, 0.5, 0.5], ["Se", "4e", 0.2463, 0.2463, 0.2463]], "relaxed_in": "r²SCAN", "starting_structure": "a calculated one from the Alexandria database"}, "values": {"magnetic_order": "ferromagnetic", "kind_of_order_is_decided_in_this_method": true, "net_moment_μB_per_formula_unit": 1.51, "magnetisation_T": 0.12, "site_moments_μB": {"Ni": -0.07, "Co": 1.67}, "spin_polarisation_at_fermi_level_percent": 56, "list_of_orders": [{"order": "parallel spins", "energy_meV_per_magnetic_atom": 0}, {"order": "spins opposed in 1/6 of the Co–Co pairs at 5.30 Å", "energy_meV_per_magnetic_atom": 27}, {"order": "spins opposed in 1/3 of the Co–Co pairs at 5.30 Å", "energy_meV_per_magnetic_atom": 62}, {"order": "spins opposed in 2/3 of the Co–Co pairs at 5.30 Å", "energy_meV_per_magnetic_atom": 103}, {"order": "spins opposed in all of the Co–Co pairs at 5.30 Å", "energy_meV_per_magnetic_atom": 127}]}, "ground_state": {"method": "r²SCAN", "program": "dft", "energy_above_hull_meV_per_atom": 49}, "notes_on_the_results": {"notes": ["By their coarse meshes of k-points, the list's energies can be several meV off.", "This is the lowest state found from 23 collinear starts. The list's distances and energies, per Co, are from rougher runs with fewer k-points, on the structure relaxed from parallel spins. With the two compared states relaxed and with the full k-points, the best other state of short period (spins opposed in 1/3 of the pairs at 5.30 Å) lies 52 meV per Co higher. An order that turns over less often, as with two layers up and two down, or unevenly, as with one spin in four, lies closer to parallel spins, at +23 meV per Co with the full k-points, but isn't counted as the best other state. The list leaves out the state without moments, which lies at +316."]}}